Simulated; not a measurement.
{"series": "Ions by the loss of Me from MMe3(NHtBu), in the gas", "what_changes": "the central atom, M", "about": "These values are gathered from the members' own records, and the series may have further members that aren't given here. A pair of members is compared in the methods that have both. The methods disagree on it if two put it in opposite orders, each by more than any stated margin, and it's otherwise too close to tell if one is within that margin. Signs are counted likewise. A percentage is null where the mean size is within the margin. Agreement between methods doesn't show that they're right.", "quantities": [{"quantity": "the threshold at 0 K of dissociative attachment, with the electron on what is lost, in eV", "methods_and_checks": ["A threshold is the least energy that an electron has to bring for the parts at rest, with no barrier or resonance calculated, and a negative one means that the step gives out energy. Single points in PySCF, in a triple-zeta basis with diffuse functions (quadruple zeta for CCSD(T)), on ωB97X-D3(BJ) structures, with a shared spin–orbit shift and, unless the value is vertical, zero-point energy. A member may never have been made. Each ion has the lowest form that any start reached. Other isomers weren't searched for, and may lie lower. Thresholds of attachment aren't checked against measurements."], "members": [{"member": "e⁻ + SiMe3(NHtBu) → SiMe2(NHtBu) + CH3⁻", "ωB97M-V": 3.92, "PBE0-D3(BJ)": 3.79, "r²SCAN-D4": 3.67, "B2GP-PLYP-D3(BJ)": 3.84, "CCSD(T)": 3.83}, {"member": "e⁻ + GeMe3(NHtBu) → GeMe2(NHtBu) + CH3⁻", "ωB97M-V": 3.26, "PBE0-D3(BJ)": 3.26, "r²SCAN-D4": 3.11, "B2GP-PLYP-D3(BJ)": 3.3}, {"member": "e⁻ + SnMe3(NHtBu) → SnMe2(NHtBu) + CH3⁻", "ωB97M-V": 2.83, "PBE0-D3(BJ)": 2.81, "r²SCAN-D4": 2.64, "B2GP-PLYP-D3(BJ)": 2.83}], "agreement": {"margin": 0.05, "all methods": {"on_each_member's_sign": {"agree": 3, "disagree": 0}, "on_each_pair's_order": {"agree": 3, "disagree": 0}}, "PBE0-D3(BJ) against ωB97M-V": {"on_each_member's_sign": {"agree": 3, "disagree": 0}, "on_each_pair's_order": {"agree": 3, "disagree": 0}, "mean_difference": -0.05, "mean_absolute_difference_as_percent_of_the_mean_size": 1.5, "mean_absolute_difference_in_changes_between_members_as_percent_of_their_mean_size": 11.9}, "r²SCAN-D4 against ωB97M-V": {"on_each_member's_sign": {"agree": 3, "disagree": 0}, "on_each_pair's_order": {"agree": 3, "disagree": 0}, "mean_difference": -0.197, "mean_absolute_difference_as_percent_of_the_mean_size": 5.9, "mean_absolute_difference_in_changes_between_members_as_percent_of_their_mean_size": 9.2}, "B2GP-PLYP-D3(BJ) against ωB97M-V": {"on_each_member's_sign": {"agree": 3, "disagree": 0}, "on_each_pair's_order": {"agree": 3, "disagree": 0}, "mean_difference": -0.0133, "mean_absolute_difference_as_percent_of_the_mean_size": 1.2, "mean_absolute_difference_in_changes_between_members_as_percent_of_their_mean_size": 11.0}}}, {"quantity": "the threshold at 0 K of dissociative ionisation, in eV", "methods_and_checks": ["A threshold is the least energy that an electron has to bring for the parts at rest, with no barrier or resonance calculated, and a negative one means that the step gives out energy. Single points in PySCF, in a triple-zeta basis with diffuse functions (quadruple zeta for CCSD(T)), on ωB97X-D3(BJ) structures, with a shared spin–orbit shift and, unless the value is vertical, zero-point energy. A member may never have been made. Each ion has the lowest form that any start reached. Other isomers weren't searched for, and may lie lower. The check that follows covers only the members that are marked as within it. On 16 measured thresholds of dissociative ionisation (of halomethanes, three hydrides and three carbonyls), ωB97M-V is off by a mean of 0.25 eV (2.1%), which passes the limit of 3% that was set beforehand, as do its trends."], "members": [{"member": "e⁻ + SiMe3(NHtBu) → SiMe2(NHtBu)⁺ + CH3 + 2 e⁻", "ωB97M-V": 9.25, "PBE0-D3(BJ)": 9.16, "r²SCAN-D4": 9.03, "B2GP-PLYP-D3(BJ)": 9.13, "CCSD(T)": 9.31}, {"member": "e⁻ + GeMe3(NHtBu) → GeMe2(NHtBu)⁺ + CH3 + 2 e⁻", "ωB97M-V": 8.97, "PBE0-D3(BJ)": 8.85, "r²SCAN-D4": 8.73, "B2GP-PLYP-D3(BJ)": 8.86}, {"member": "e⁻ + SnMe3(NHtBu) → SnMe2(NHtBu)⁺ + CH3 + 2 e⁻", "ωB97M-V": 8.84, "PBE0-D3(BJ)": 8.68, "r²SCAN-D4": 8.55, "B2GP-PLYP-D3(BJ)": 8.68}], "agreement": {"margin": 0.05, "all methods": {"on_each_member's_sign": {"agree": 3, "disagree": 0}, "on_each_pair's_order": {"agree": 3, "disagree": 0}}, "PBE0-D3(BJ) against ωB97M-V": {"on_each_member's_sign": {"agree": 3, "disagree": 0}, "on_each_pair's_order": {"agree": 3, "disagree": 0}, "mean_difference": -0.123, "mean_absolute_difference_as_percent_of_the_mean_size": 1.4, "mean_absolute_difference_in_changes_between_members_as_percent_of_their_mean_size": 17.1}, "r²SCAN-D4 against ωB97M-V": {"on_each_member's_sign": {"agree": 3, "disagree": 0}, "on_each_pair's_order": {"agree": 3, "disagree": 0}, "mean_difference": -0.25, "mean_absolute_difference_as_percent_of_the_mean_size": 2.8, "mean_absolute_difference_in_changes_between_members_as_percent_of_their_mean_size": 17.1}, "B2GP-PLYP-D3(BJ) against ωB97M-V": {"on_each_member's_sign": {"agree": 3, "disagree": 0}, "on_each_pair's_order": {"agree": 3, "disagree": 0}, "mean_difference": -0.13, "mean_absolute_difference_as_percent_of_the_mean_size": 1.4, "mean_absolute_difference_in_changes_between_members_as_percent_of_their_mean_size": 12.2}}}, {"quantity": "the threshold at 0 K of dissociative attachment, with the electron on what remains, in eV", "methods_and_checks": ["A threshold is the least energy that an electron has to bring for the parts at rest, with no barrier or resonance calculated, and a negative one means that the step gives out energy. Single points in PySCF, in a triple-zeta basis with diffuse functions (quadruple zeta for CCSD(T)), on ωB97X-D3(BJ) structures, with a shared spin–orbit shift and, unless the value is vertical, zero-point energy. A member may never have been made. Each ion has the lowest form that any start reached. Other isomers weren't searched for, and may lie lower. Thresholds of attachment aren't checked against measurements."], "members": [{"member": "e⁻ + SiMe3(NHtBu) → SiMe2(NHtBu)⁻ + CH3", "ωB97M-V": 3.04, "PBE0-D3(BJ)": 3.0, "r²SCAN-D4": 2.85, "B2GP-PLYP-D3(BJ)": 3.02, "CCSD(T)": 2.96}, {"member": "e⁻ + GeMe3(NHtBu) → GeMe2(NHtBu)⁻ + CH3", "ωB97M-V": 1.97, "PBE0-D3(BJ)": 1.99, "r²SCAN-D4": 1.76, "B2GP-PLYP-D3(BJ)": 1.98}, {"member": "e⁻ + SnMe3(NHtBu) → SnMe2(NHtBu)⁻ + CH3", "ωB97M-V": 1.17, "PBE0-D3(BJ)": 1.16, "r²SCAN-D4": 0.91, "B2GP-PLYP-D3(BJ)": 1.1}], "agreement": {"margin": 0.05, "all methods": {"on_each_member's_sign": {"agree": 3, "disagree": 0}, "on_each_pair's_order": {"agree": 3, "disagree": 0}}, "PBE0-D3(BJ) against ωB97M-V": {"on_each_member's_sign": {"agree": 3, "disagree": 0}, "on_each_pair's_order": {"agree": 3, "disagree": 0}, "mean_difference": -0.01, "mean_absolute_difference_as_percent_of_the_mean_size": 1.1, "mean_absolute_difference_in_changes_between_members_as_percent_of_their_mean_size": 3.2}, "r²SCAN-D4 against ωB97M-V": {"on_each_member's_sign": {"agree": 3, "disagree": 0}, "on_each_pair's_order": {"agree": 3, "disagree": 0}, "mean_difference": -0.22, "mean_absolute_difference_as_percent_of_the_mean_size": 10.7, "mean_absolute_difference_in_changes_between_members_as_percent_of_their_mean_size": 3.7}, "B2GP-PLYP-D3(BJ) against ωB97M-V": {"on_each_member's_sign": {"agree": 3, "disagree": 0}, "on_each_pair's_order": {"agree": 3, "disagree": 0}, "mean_difference": -0.0267, "mean_absolute_difference_as_percent_of_the_mean_size": 1.6, "mean_absolute_difference_in_changes_between_members_as_percent_of_their_mean_size": 4.3}}}]}